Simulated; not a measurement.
{"formula": "V4FePt5", "space_group": "P4/mmm", "property": "electric field gradients and quadrupole couplings", "method": {"name": "r²SCAN", "program": "dft", "known_error": "These runs use the DFT code's usual PAW data, as the ground state did."}, "notes": ["The gradients are for atoms at rest. Vzz is the tensor's principal value of largest size. A coupling is the size of eQVzz/h, for the isotope's tabulated quadrupole moment Q (Stone, IAEA, INDC(NDS)-0833, 2021). A site's number counts its element's sites in the structure's order.", "Spin–orbit coupling is left out, which can move the gradients at and beside Pt. In our tests it moved some heavy elements' by next to nothing, and Bi's in Bi₂Se₃ by over half.", "The gradients are those of the magnetic state, whose order, uneven filling of the orbitals or slight distortion can give a site a gradient or an asymmetry that the structure's symmetry forbids. Where it makes a site's atoms differ, the largest is given. An NQR line leaves out the hyperfine field of that order, which would split it.", "The remaining notes are on the crystal's structure and ground state.", "r²SCAN puts the magnetic metals Cr, Fe and Co too low in energy beside many of their compounds, so one that has been made can seem unstable, most of all where that element is among its competing phases.", "r²SCAN can give a metal moments that are too large, or that the real one lacks, and can choose the wrong order."], "caution": "Some of these results are doubtful; see the notes after them.", "values": {"sites": {"V1": {"Vzz_1e21_V_per_m2": 2.19, "asymmetry": 0.0, "isotope": "51V", "quadrupole_coupling_size_MHz": 2.75, "highest_NQR_line_MHz": 0.589}, "V2": {"Vzz_1e21_V_per_m2": 2.52, "asymmetry": 0.0, "isotope": "51V", "quadrupole_coupling_size_MHz": 3.17, "highest_NQR_line_MHz": 0.678}, "Fe": {"Vzz_1e21_V_per_m2": 5.01, "asymmetry": 0.0}, "Pt1": {"Vzz_1e21_V_per_m2": -6.11, "asymmetry": 0.0, "Vzz_axis": "along c"}, "Pt2": {"Vzz_1e21_V_per_m2": 3.64, "asymmetry": 0.0, "Vzz_axis": "along c"}, "Pt3": {"Vzz_1e21_V_per_m2": -5.3, "asymmetry": 0.0, "Vzz_axis": "along c"}}}, "structure": {"cell": {"a": 2.695, "c": 19.246}, "sites": [["V", "2g", 0, 0, 0.198], ["V", "2g", 0, 0, 0.3993], ["Fe", "1a", 0, 0, 0], ["Pt", "1d", 0.5, 0.5, 0.5], ["Pt", "2h", 0.5, 0.5, 0.1005], ["Pt", "2h", 0.5, 0.5, 0.2988]], "relaxed_in": "r²SCAN", "starting_structure": "a calculated one from the Alexandria database"}, "ground_state": {"method": "r²SCAN", "program": "dft", "energy_above_hull_meV_per_atom": 61, "magnetic_order": "antiferromagnetic"}, "notes_on_the_results": {"notes": ["By Löwdin's projections in the DFT code, Pt1's d orbitals hold 8.85 electrons, and dxy + dx²−y² − (dxz + dyz)/2 − dz² is −0.03, with z along the axis of Vzz; Pt2's d orbitals hold 8.93 electrons, and dxy + dx²−y² − (dxz + dyz)/2 − dz² is −0.03, with z along the axis of Vzz; Pt3's d orbitals hold 8.85 electrons, and dxy + dx²−y² − (dxz + dyz)/2 − dz² is −0.02, with z along the axis of Vzz. These counts move charge from anions to cations, so they compare only between sites with like neighbours, and to about 0.03 electron. A positive imbalance makes Vzz more positive, but uneven p orbitals, which aren't counted, often outweigh it.", "The gradient at Pt1, Pt2 and Pt3 is what is left of large parts that cancel.", "At V1, V2 and Fe, a coarser mesh of k-points may change the gradient by up to a quarter, or by 0.04 × 10²¹ V/m² where it is small.", "We haven't compared a gradient at Pt1, Pt2 and Pt3 with measurement, so the known error doesn't cover it."]}, "run_times": {"this_property": ["r²SCAN single point with electric field gradients, 3 runs (20 atoms, 676 k-points, spin-polarised): 2.5 to 3.8 min each on 16 vCPUs (Intel Xeon), summing to 9.6 min.", "r²SCAN search for the lowest filling of the orbitals with electric field gradients (20 atoms, 676 k-points, spin-polarised): 11 min on 16 vCPUs (Intel Xeon).", "r²SCAN single point with electric field gradients on a coarser k-mesh as a check (20 atoms, 324 k-points, spin-polarised): 4.2 min on 4 vCPUs (Intel Xeon).", "r²SCAN single point (20 atoms, 324 k-points, spin-polarised): 1.8 min on 16 vCPUs (AMD EPYC).", "Together these used 6.3 vCPU-hours."]}}